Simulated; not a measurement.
{"formula": "Cu5Ga6", "space_group": "Immm", "property": "relaxed structure and formation energy", "method": {"name": "r²SCAN", "program": "dft", "known_error": "On alloys and other crystals with few anions or none in our tests, it missed measured formation enthalpies by 0.05 eV per atom and volumes by 1.5% on average. Its competing phases and elements may have used any of our builds. Put on one zero, their energies agreed within 0.13 meV per atom in nine of ten, but about one magnetic run in fifty ended in another state."}, "notes": ["DFT took every step of the relaxation. No distortion of lower symmetry was looked for, except any that an order of spins or orbitals brings, so the crystal may be unstable against one.", "The hull is built from a list of measured and predicted phases of these elements, in the same method. Most of those were relaxed by a learned potential and then loosely by DFT, which in a few left the potential's cell as it was.", "In our tests the cohesive energies of 22 transition metals missed by 0.4 eV per atom on average, and a compound carries its elements' errors in proportion.", "The states at the Fermi level are averaged over about 0.1 eV.", "A label such as Cu1 counts that element's sites, in the structure's order.", "The formation energy is relative to fcc Cu and α-Ga.", "Our list of phases has no other structure of this formula, so none was compared."], "structure": {"cell": {"a": 4.2, "b": 5.776, "c": 12.753}, "sites": [["Cu", "2a", 0, 0, 0], ["Cu", "4i", 0, 0, 0.3237], ["Cu", "4j", 0.5, 0, 0.164], ["Ga", "4h", 0, 0.2276, 0.5], ["Ga", "8l", 0, 0.2625, 0.1577]], "relaxed_in": "r²SCAN", "before_relaxation": {"source": "a calculated one from the Alexandria database", "space_group": "Immm", "cell": {"a": 4.256, "b": 5.947, "c": 12.822}, "sites": [["Cu", "2a", 0, 0, 0], ["Cu", "4i", 0, 0, 0.3222], ["Cu", "4j", 0.5, 0, 0.1665], ["Ga", "4h", 0, 0.2279, 0.5], ["Ga", "8l", 0, 0.2626, 0.1567]]}}, "values": {"formation_energy_eV_per_atom": 0.0, "energy_above_hull_meV_per_atom": 112, "cohesive_energy_eV_per_atom": 3.32, "band_gap_eV": 0.0, "states_at_fermi_level_per_eV_per_atom": 0.27, "unenhanced_sommerfeld_coefficient_mJ_per_K2_per_mol_of_atoms": 0.64, "density_g_per_cm3": 7.9, "volume_Å3_per_atom": 14.06, "magnetic_order": "none", "dimensions_of_bonding": 3, "is_polar": false, "nearest_neighbours_Å": {"Cu–Ga": 2.52}, "neighbours": {"Cu1": "8 Ga (4 at 2.52 and 4 at 2.62 Å) and 4 Cu at 2.96 Å [distorted cuboctahedron]", "Cu2": "8 Ga (4 at 2.52 and 4 at 2.60 Å) and 4 Cu (2 at 2.89 and 2 at 2.93 Å) [distorted anticuboctahedron]", "Cu3": "8 Ga (4 at 2.59, 2 at 2.62 and 2 at 2.66 Å) and 6 Cu (2 at 2.89, 2 at 2.93 and 2 at 2.96 Å)", "Ga1": "6 Cu (2 at 2.60 and 4 at 2.62 Å) and 5 Ga (1 at 2.63 and 4 at 2.91 Å)", "Ga2": "7 Cu at 2.52 to 2.66 Å and 3 Ga (1 at 2.74 and 2 at 2.91 Å)"}, "lowest_mixture_of_other_formulas": [{"formula": "CuGa", "space_group": "C2/m", "share_of_atoms": 0.727, "formation_energy_eV_per_atom": -0.116, "structure_is_from": "our own calculations"}, {"formula": "CuGa2", "space_group": "Fm-3m", "share_of_atoms": 0.273, "formation_energy_eV_per_atom": -0.099, "structure_is_by_analogy": true}], "energy_above_that_mixture_meV_per_atom": 112}, "notes_on_the_results": {"notes": ["The CuGa₂ in the mixture lies 21 meV per atom below a measured form, which is in space group P4/mmm (COD 1524302).", "No lower state came from starting with parallel spins."]}, "run_times": {"relaxation_and_ground_state": ["The learned potential PET-MAD, first guess at the structure, which DFT may not use (11 atoms): 12 s on 4 vCPUs (AMD EPYC).", "r²SCAN single point, 10 runs (11 atoms): from 9 s (192 k-points, light settings) to 39 s (560 k-points) on 4 vCPUs, summing to 3.5 min.", "r²SCAN relaxation, 4 runs (11 atoms): from 14 s (243 k-points, 5 steps) to 39 s (560 k-points, 9 steps) on 16 vCPUs (Intel Xeon), summing to 94 s.", "r²SCAN relaxation (11 atoms, 120 k-points, 7 steps): 17 s on 4 vCPUs (Intel Xeon).", "r²SCAN single point with band energies (11 atoms, 320 k-points, bands at 249 k-points): 22 s on 16 vCPUs (Intel Xeon).", "Together these used 47 vCPU-minutes."]}}